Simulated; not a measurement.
{"formula": "SrZrPd2", "space_group": "P4/mmm", "property": "orbital make-up of the electronic states", "method": {"name": "r²SCAN, with Löwdin's projections of the states", "program": "our DFT code", "known_error": "In our tests on 61 crystals, our DFT code and VASP agreed within 0.05 eV on a centre and 1 point on a share nine times in ten, but another choice of orbitals often changes a share by 10 to 60% of itself, and typically moves a centre by 0.1 eV, or by 0.3 for an early metal's d and 0.7 for a metal's p."}, "notes": ["Our DFT code projects the states on free atoms' orbitals, made orthogonal by Löwdin's method, and our own script averages over energy, so counts and shares are approximate.", "A shell's centre is the mean energy of the middle 80% of its filled states, over all its element's atoms, and its marks are the means around their 10% and 90% points. Its count includes its share of the bonds, so a formally empty shell has one too.", "Energies are from the Fermi level, and states are counted down to −12 eV, or −17 for Zr 4d. A shell may have gaps between its marks, so its centre is a mean and needn't be a level. Weight in a distant band can pull a mark far out, and the centre too.", "Densities of states are of both spins, and are converged to about 5%, except beside narrow peaks and in dips. Those at the Fermi level are averaged over about 0.1 eV, so beside a steep edge they take in its tail.", "The rest of the states lies in shells that aren't named, such as most elements' outer s, or in no orbital, as between the atoms. Most metals' empty p shells aren't projected on, so their neighbours' counts and shares take in part of that weight.", "The empty d shell of Sr is projected on for the shares, and not for the counts.", "The d shell of Sr is wide enough to take in part of the neighbours' states, so its weight at the Fermi level can be too high."], "values": {"filled_shells": {"Zr 4d": {"electrons_per_atom": 2.9, "centre_eV": -2.57, "lower_mark_eV": -4.5, "upper_mark_eV": -0.2}, "Pd 4d": {"electrons_per_atom": 9.3, "centre_eV": -3.37, "lower_mark_eV": -4.4, "upper_mark_eV": -2.3}}, "states_at_the_fermi_level_per_eV_per_atom": 0.59, "mean_states_per_eV_per_atom_in_ranges_from_the_fermi_level": {"−1.5 to 0 eV": 0.51, "−0.3 to 0 eV": 0.69, "0 to 0.3 eV": 0.51, "0 to 1.5 eV": 0.82}, "shares_at_the_fermi_level_percent": {"Zr 4d": 45, "Sr 4d": 20, "Pd 4d": 13, "the rest": 21}, "states_at_the_fermi_level_per_eV_per_atom_of_its_element": {"Sr 4d": 0.47, "Zr 4d": 1.07, "Pd 4d": 0.16}}, "structure": {"cell": {"a": 3.445, "c": 7.445}, "sites": [["Sr", "1a", 0, 0, 0], ["Zr", "1b", 0, 0, 0.5], ["Pd", "2h", 0.5, 0.5, 0.3087]], "relaxed_in": "r²SCAN", "starting_structure": "a calculated one from the Alexandria database"}, "ground_state": {"method": "r²SCAN", "program": "our DFT code", "energy_above_hull_meV_per_atom": 40, "magnetic_order": "none"}, "notes_on_the_results": {"notes": ["Within 1.5 eV of the Fermi level the density of states, per eV and atom and averaged over about 0.1 eV, is highest (1.20) at +1.40 eV. Within 1.5 eV of the Fermi level it is lowest (0.31) at −0.85 eV."]}, "run_times": {"this_property": ["Our DFT code, r²SCAN single point with density of states, 2 runs (4 atoms, 500 k-points, 3,249-point k-mesh for the density of states): 39 s each on 4 vCPUs (Intel Xeon).", "Of these, the runs added for the analysis of the shells (methods run: r²SCAN) used 2.6 vCPU-minutes.", "Of these, the runs added for the analysis of the Fermi level (methods run: r²SCAN) used 2.6 vCPU-minutes.", "A calculation may also rest on runs that weren't added for it."]}}